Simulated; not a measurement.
{"series": "Scattering at the faces of NiAl (CsCl type), with one of its outermost Al atoms missing from the cell", "what_changes": "the face", "about": "These values are gathered from the members' own records, and the series may have further members that aren't given here. A pair of members is compared in the methods that have both. The methods disagree on it if two put it in opposite orders, each by more than any stated margin, and it's otherwise too close to tell if one is within that margin. Signs are counted likewise. A percentage is null where the mean size is within the margin. Agreement between methods doesn't show that they're right.", "quantities": [{"quantity": "the defect's cross-section, in Å²", "methods_and_checks": ["Plane-wave PAW DFT in the DFT code gave the probabilities with which the face reflects each Bloch state at the Fermi level of a half-infinite crystal into each other one. Boltzmann's equation then gave what that costs a current along the face, with the crystal's own band velocities and one mean free path for all states. Nothing is fitted. Structures were relaxed in r²SCAN (with rVV10 under a sheet), in cells about 1 nm wide, but for steps and ordered layers. A learned potential first relaxed any defects and roughness, and annealed or melted any cover that was laid at random, which may have ordered. All methods share those structures. Faces and their endings were chosen by their geometry, and not by their energies. drift_lost is 0 for a face that keeps every electron's velocity along it, and 1 for a diffuse one, and it passes 1 where electrons are turned back. One minus it is the specularity that gives a thick film the same resistivity under Fuchs' boundary condition on this crystal's own Fermi surface. That isn't the one that the free-electron formula would fit, nor the share that keeps its wavevector. The added resistivity times the thickness is for one such face on a film that is much thicker than the mean free path, and doesn't depend on that path. Both are means over the current's directions in the face, unless one is named. A point defect's cross-section is the rise in drift_lost over the flat bare face's, times the area for each defect. The atoms are frozen. Left out are roughness on scales beyond the cell, any conduction by surface states or by a covering layer itself, collisions while an electron lingers at the face, and a thin film's own quantised bands. This method missed its lab check. The main method differed from 14 measured rises in resistivity of thin single-crystal films, of 6 elemental metals, by a factor of 1.8 on average (all too low), with a guessed roughness or cover and the other face diffuse. In the one magnet it was over fourfold too low. It differed from 12 measured effects of covering or roughening a face by a factor of 2.0 on average, and on differences between one metal's covers did hardly better than predicting none. Nearly all of those measurements are from one laboratory. No compound has a firm check. Earlier calculations of scattering at faces missed too. For adsorbates in eight small cells, a cutoff of 570 eV, a thicker slab and a denser self-consistent mesh each moved drift_lost by at most 1.5%, four times the summed k-points by at most 3% (but one bare face's by 7%), and a deeper and finer relaxation by at most 6%. Cells 1.5 times as wide moved it by at most 3% for four rough faces and by +13% for an oxidised one, and raised four lone adsorbates' cross-sections by 0 to 23%. A smearing of 0.2 eV can itself change a face's reflections. Quantum wave packets, in tight-binding models fitted to DFT, were run on wide unrelaxed films 4 to 10 nm thick, with a lifetime of 15 fs. Their rise over the bulk's resistivity was the following multiple of this model's for the same finite film: 1.07 to 1.4 for rough Cu(111) and Cu(100), 1.4 to 1.6 for rough Rh(111), 1.6 to 2.4 for rough Mo(100), 0.8 to 0.9 for flat Cu(111), 1.2 to 1.3 for flat Rh(111), and 1.6 to 1.9 for flat Mo(100). On flat Cu(100) they gave a rise of 2 to 4%, where this model gives under 0.5%."], "members": [{"member": "NiAl(100), ending in Al", "note": "It has one in each 131 Å².", "r²SCAN": 33.6, "PBEsol": 32.7, "LAK": 34.0}, {"member": "NiAl(110)", "note": "It has one in each 93 Å².", "r²SCAN": 27.2, "PBEsol": 27.0, "LAK": 26.2}], "agreement": {"margin": 1.5, "all methods": {"on_each_member's_sign": {"agree": 2, "disagree": 0}, "on_each_pair's_order": {"agree": 1, "disagree": 0}}, "PBEsol against r²SCAN": {"on_each_member's_sign": {"agree": 2, "disagree": 0}, "on_each_pair's_order": {"agree": 1, "disagree": 0}, "mean_difference": -0.55, "mean_absolute_difference_as_percent_of_the_mean_size": 1.8, "mean_absolute_difference_in_changes_between_members_as_percent_of_their_mean_size": 10.9}, "LAK against r²SCAN": {"on_each_member's_sign": {"agree": 2, "disagree": 0}, "on_each_pair's_order": {"agree": 1, "disagree": 0}, "mean_difference": -0.3, "mean_absolute_difference_as_percent_of_the_mean_size": 2.3, "mean_absolute_difference_in_changes_between_members_as_percent_of_their_mean_size": 21.9}}}, {"quantity": "the rise in resistivity times thickness for one defect on each nm², in µΩ cm nm", "methods_and_checks": ["Plane-wave PAW DFT in the DFT code gave the probabilities with which the face reflects each Bloch state at the Fermi level of a half-infinite crystal into each other one. Boltzmann's equation then gave what that costs a current along the face, with the crystal's own band velocities and one mean free path for all states. Nothing is fitted. Structures were relaxed in r²SCAN (with rVV10 under a sheet), in cells about 1 nm wide, but for steps and ordered layers. A learned potential first relaxed any defects and roughness, and annealed or melted any cover that was laid at random, which may have ordered. All methods share those structures. Faces and their endings were chosen by their geometry, and not by their energies. drift_lost is 0 for a face that keeps every electron's velocity along it, and 1 for a diffuse one, and it passes 1 where electrons are turned back. One minus it is the specularity that gives a thick film the same resistivity under Fuchs' boundary condition on this crystal's own Fermi surface. That isn't the one that the free-electron formula would fit, nor the share that keeps its wavevector. The added resistivity times the thickness is for one such face on a film that is much thicker than the mean free path, and doesn't depend on that path. Both are means over the current's directions in the face, unless one is named. A point defect's cross-section is the rise in drift_lost over the flat bare face's, times the area for each defect. The atoms are frozen. Left out are roughness on scales beyond the cell, any conduction by surface states or by a covering layer itself, collisions while an electron lingers at the face, and a thin film's own quantised bands. This method missed its lab check. The main method differed from 14 measured rises in resistivity of thin single-crystal films, of 6 elemental metals, by a factor of 1.8 on average (all too low), with a guessed roughness or cover and the other face diffuse. In the one magnet it was over fourfold too low. It differed from 12 measured effects of covering or roughening a face by a factor of 2.0 on average, and on differences between one metal's covers did hardly better than predicting none. Nearly all of those measurements are from one laboratory. No compound has a firm check. Earlier calculations of scattering at faces missed too. For adsorbates in eight small cells, a cutoff of 570 eV, a thicker slab and a denser self-consistent mesh each moved drift_lost by at most 1.5%, four times the summed k-points by at most 3% (but one bare face's by 7%), and a deeper and finer relaxation by at most 6%. Cells 1.5 times as wide moved it by at most 3% for four rough faces and by +13% for an oxidised one, and raised four lone adsorbates' cross-sections by 0 to 23%. A smearing of 0.2 eV can itself change a face's reflections. Quantum wave packets, in tight-binding models fitted to DFT, were run on wide unrelaxed films 4 to 10 nm thick, with a lifetime of 15 fs. Their rise over the bulk's resistivity was the following multiple of this model's for the same finite film: 1.07 to 1.4 for rough Cu(111) and Cu(100), 1.4 to 1.6 for rough Rh(111), 1.6 to 2.4 for rough Mo(100), 0.8 to 0.9 for flat Cu(111), 1.2 to 1.3 for flat Rh(111), and 1.6 to 1.9 for flat Mo(100). On flat Cu(100) they gave a rise of 2 to 4%, where this model gives under 0.5%."], "members": [{"member": "NiAl(100), ending in Al", "note": "It has one in each 131 Å².", "r²SCAN": 3.83, "PBEsol": 3.75, "LAK": 3.84}, {"member": "NiAl(110)", "note": "It has one in each 93 Å².", "r²SCAN": 3.77, "PBEsol": 3.71, "LAK": 3.64}], "agreement": {"margin": 0.2, "all methods": {"on_each_member's_sign": {"agree": 2, "disagree": 0}, "on_each_pair's_order": {"agree": 0, "disagree": 0, "too_close_to_tell": 1}}, "PBEsol against r²SCAN": {"on_each_member's_sign": {"agree": 2, "disagree": 0}, "on_each_pair's_order": {"agree": 0, "disagree": 0, "too_close_to_tell": 1}, "mean_difference": -0.07, "mean_absolute_difference_as_percent_of_the_mean_size": 1.8, "mean_absolute_difference_in_changes_between_members_as_percent_of_their_mean_size": null}, "LAK against r²SCAN": {"on_each_member's_sign": {"agree": 2, "disagree": 0}, "on_each_pair's_order": {"agree": 0, "disagree": 0, "too_close_to_tell": 1}, "mean_difference": -0.06, "mean_absolute_difference_as_percent_of_the_mean_size": 1.8, "mean_absolute_difference_in_changes_between_members_as_percent_of_their_mean_size": null}}}]}